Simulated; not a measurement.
{"material": "Al(001) on ZrSiO₄(101) (zircon structure)", "family": "metal films on ceramics with which they would react", "design": {"metal": "Al(001)", "substrate": "ZrSiO4(101)"}, "interface": "Al(001) on ZrSiO₄(101) (zircon structure)", "metal_structure": "fcc", "model": "A clean film on a clean face, at 0 K. It is strained to a common cell with at least six of its atoms to a layer, and never to a smaller one or a multiple of that, even where the two lattices match, so it usually meets the face at many different sites. The work of adhesion is the work to part them, or twice the metal's surface energy if that is less. The contact angle follows from it by the Young–Dupré equation.", "method": "r²SCAN+rVV10 with PAW at 450 eV, in the DFT code. The learned potential PET-MAD searched for the face's reconstruction and the film's placing, and DFT relaxed the lowest that it found, with the ceramic's lower half held and the film's outer layers rigid. There is no dipole correction. Each material's crystal and surface energy, and an insulator's band edges, were calculated once beforehand, and aren't among this design's timed runs.", "check_against_measurements": {"summary": "This method failed its check. On 45 pairs that would react, changes in the work of adhesion were 1.3 J/m² from those of liquid drops, mostly read at second hand, where 0.45 was allowed and predicting none gives 0.94. Under half of the large changes had the right sign. The drops' works were divided by 0.78, for temperature. A real drop lies on the products of its reaction, while this film lies on the unreacted crystal. The angle was not scored, and the height and any barrier are unchecked.", "properties": {}}, "caution": "Some of these results are doubtful; see the notes after them.", "work_of_adhesion_J_per_m2": 1.34, "work_to_part_J_per_m2": 1.34, "work_to_part_before_sides_relax_J_per_m2": 3.02, "work_to_part_by_PET_MAD_J_per_m2": 1.35, "given_back_as_sides_relax_J_per_m2": {"film": 0.81, "ceramic": 0.88}, "contact_angle_degrees": 83, "metal_surface_energy_J_per_m2": 1.2, "ceramic_surface_energy_mean_of_both_faces_J_per_m2": 1.92, "first_layer_above_highest_ceramic_atom_angstrom": 2.0, "first_layer_to_nearest_ceramic_atom": {"Al–Zr": {"least_angstrom": 2.91, "mean_angstrom": 3.09, "film_atoms": 11, "film_atoms_near_the_least": 8, "near_means_within_angstrom": 0.35}, "Al–O": {"least_angstrom": 1.79, "mean_angstrom": 2.81, "film_atoms": 11, "film_atoms_near_the_least": 4, "near_means_within_angstrom": 0.35}, "Al–Si": {"least_angstrom": 2.65, "mean_angstrom": 3.8, "film_atoms": 11, "film_atoms_near_the_least": 2, "near_means_within_angstrom": 0.35}}, "in_the_top_angstrom_of_a_cell_of_the_bare_face": "4 O, 1 Zr and 1 Si", "area_angstrom2": 88.3, "film_principal_strains": [0.0541, -0.0425], "angle_as_laid_between_film_shortest_in_plane_bond_and_face_shortest_repeat_degrees": 10.3, "k_mesh": [4, 2, 1], "electron_barrier_with_HSE06_edges_eV": 1.73, "ceramic_HSE06_gap_on_its_mesh_eV": 6.51, "barrier_range_over_the_middle_atoms_eV": 0.74, "barrier_definition": "The bulk's HSE06 conduction edge, lined up on the electrostatic potential at the slab's middle atoms, less the slab's r²SCAN+rVV10 Fermi level. The range is the span of those atoms' line-ups. That span is between single sites of a thin, relaxed slab, and isn't the mean's error. In 173 test designs the innermost atoms alone moved the mean by at most about 0.25 eV.", "bulk_HSE06_and_r2SCAN_edges_seconds_on_16_CPUs": 24, "structure_relaxed_by_PET_MAD": {"cell_angstrom": [[3.935, 5.308, 0.0], [-8.773, 10.616, 0.0], [0.0, 0.0, 27.082]], "elements": ["Zr", "Zr", "Zr", "O", "O", "O", "O", "O", "O", "O", "O", "O", "O", "O", "O", "Si", "Si", "Si", "Si", "Si", "Si", "O", "O", "O", "O", "O", "O", "O", "O", "O", "O", "O", "O", "Zr", "Zr", "Zr", "Zr", "Zr", "Zr", "O", "O", "O", "O", "O", "O", "O", "O", "O", "O", "O", "O", "Si", "Si", "Si", "Si", "Si", "Si", "O", "O", "O", "O", "O", "O", "O", "O", "O", "O", "O", "O", "Zr", "Zr", "Zr", "Al", "Al", "Al", "Al", "Al", "Al", "Al", "Al", "Al", "Al", "Al", "Al", "Al", "Al", "Al", "Al", "Al", "Al", "Al", "Al", "Al", "Al", "Al", "Al", "Al", "Al", "Al", "Al", "Al", "Al", "Al", "Al", "Al", "Al", "Al", "Al", "Al", "Al", "Al", "Al", "Al", "Al", "Al", "Al"], "positions_angstrom": [[0.808, 1.458, 5.588], [-0.805, 6.766, 5.588], [-2.418, 12.074, 5.588], [1.8, 3.21, 5.5], [0.187, 8.518, 5.5], [-5.36, 8.518, 5.5], [3.356, 5.307, 5.5], [-2.192, 5.307, 5.5], [-3.805, 10.615, 5.5], [-4.041, 13.277, 5.89], [-0.815, 2.661, 5.89], [-2.428, 7.969, 5.89], [-6.399, 10.913, 6.271], [0.762, 5.605, 6.271], [-0.851, 10.913, 6.271], [2.102, 4.612, 6.243], [-3.446, 4.612, 6.243], [-5.059, 9.92, 6.243], [-0.754, 2.616, 7.475], [-2.367, 7.924, 7.475], [-3.98, 13.232, 7.475], [0.576, 1.629, 7.636], [-1.037, 6.937, 7.636], [-2.65, 12.245, 7.636], [2.226, 4.519, 7.909], [-3.321, 4.519, 7.909], [-4.934, 9.827, 7.909], [-5.257, 12.653, 8.271], [1.903, 7.345, 8.271], [-3.644, 7.345, 8.271], [-0.572, 4.005, 8.271], [-2.185, 9.313, 8.271], [-3.797, 14.621, 8.271], [-6.677, 11.118, 8.592], [0.483, 5.81, 8.592], [-1.13, 11.118, 8.592], [-5.559, 14.4, 9.635], [-2.341, 3.8, 9.634], [-3.962, 9.094, 9.632], [-8.47, 10.906, 10.08], [-1.281, 5.594, 10.059], [-2.911, 10.894, 10.127], [-6.964, 12.859, 10.054], [0.154, 7.59, 10.016], [-5.377, 7.561, 10.084], [1.439, 5.028, 10.347], [-4.036, 5.122, 10.34], [-5.69, 10.334, 10.302], [-4.066, 13.308, 10.764], [-0.811, 2.72, 10.734], [-2.502, 7.951, 10.735], [0.469, 1.728, 10.787], [-1.16, 7.035, 10.769], [-2.759, 12.333, 10.856], [1.569, 4.982, 11.964], [-3.944, 4.955, 11.963], [-5.604, 10.266, 11.919], [-5.926, 14.638, 12.091], [-2.65, 3.954, 11.985], [-4.327, 9.297, 12.089], [0.594, 1.707, 12.432], [-0.974, 6.99, 12.395], [-2.625, 12.324, 12.508], [0.244, 4.585, 12.888], [-1.349, 9.698, 12.645], [-6.985, 9.867, 12.703], [-5.49, 11.724, 12.643], [1.733, 6.446, 12.672], [-3.556, 6.265, 12.868], [-4.436, 13.533, 12.966], [-1.135, 2.955, 12.913], [-2.733, 8.278, 12.904], [0.125, 6.412, 13.69], [-0.332, 1.811, 15.616], [2.589, 3.032, 15.411], [-1.663, 7.686, 15.641], [-3.572, 5.866, 14.788], [1.082, 8.52, 15.296], [-4.273, 11.268, 15.619], [-4.431, 8.469, 15.535], [-2.159, 12.029, 14.275], [-7.112, 11.538, 13.711], [-3.446, 14.184, 15.659], [1.732, 5.6, 17.132], [1.124, 2.844, 17.624], [0.441, -0.028, 17.561], [-0.278, 9.148, 17.534], [-0.882, 6.098, 17.618], [-1.57, 3.243, 17.656], [-2.316, 12.387, 17.495], [-2.939, 9.584, 17.544], [-3.572, 6.69, 17.554], [-4.991, 12.911, 17.68], [-5.677, 10.022, 17.582], [0.091, 4.497, 19.587], [-0.542, 1.602, 19.587], [2.759, 4.015, 19.587], [-1.944, 7.875, 19.587], [-2.577, 4.98, 19.587], [0.724, 7.393, 19.587], [-3.979, 11.253, 19.587], [-4.612, 8.358, 19.587], [-1.311, 10.77, 19.587], [-6.647, 11.736, 19.587], [-3.346, 14.148, 19.587], [1.742, 5.704, 21.582], [1.109, 2.808, 21.582], [0.475, -0.087, 21.582], [-0.293, 9.082, 21.582], [-0.926, 6.186, 21.582], [-1.56, 3.291, 21.582], [-2.328, 12.459, 21.582], [-2.961, 9.564, 21.582], [-3.595, 6.669, 21.582], [-4.996, 12.942, 21.582], [-5.63, 10.047, 21.582]]}, "structure_relaxed_by_DFT": {"cell_angstrom": [[3.935, 5.308, 0.0], [-8.773, 10.616, 0.0], [0.0, 0.0, 27.082]], "elements": ["Zr", "Zr", "Zr", "O", "O", "O", "O", "O", "O", "O", "O", "O", "O", "O", "O", "Si", "Si", "Si", "Si", "Si", "Si", "O", "O", "O", "O", "O", "O", "O", "O", "O", "O", "O", "O", "Zr", "Zr", "Zr", "Zr", "Zr", "Zr", "O", "O", "O", "O", "O", "O", "O", "O", "O", "O", "O", "O", "Si", "Si", "Si", "Si", "Si", "Si", "O", "O", "O", "O", "O", "O", "O", "O", "O", "O", "O", "O", "Zr", "Zr", "Zr", "Al", "Al", "Al", "Al", "Al", "Al", "Al", "Al", "Al", "Al", "Al", "Al", "Al", "Al", "Al", "Al", "Al", "Al", "Al", "Al", "Al", "Al", "Al", "Al", "Al", "Al", "Al", "Al", "Al", "Al", "Al", "Al", "Al", "Al", "Al", "Al", "Al", "Al", "Al", "Al", "Al", "Al", "Al", "Al"], "positions_angstrom": [[0.808, 1.458, 5.588], [-0.805, 6.766, 5.588], [-2.418, 12.074, 5.588], [1.8, 3.21, 5.5], [0.187, 8.518, 5.5], [-5.36, 8.518, 5.5], [3.356, 5.307, 5.5], [-2.192, 5.307, 5.5], [-3.805, 10.615, 5.5], [-4.041, 13.277, 5.89], [-0.815, 2.661, 5.89], [-2.428, 7.969, 5.89], [-6.399, 10.913, 6.271], [0.762, 5.605, 6.271], [-0.851, 10.913, 6.271], [2.102, 4.612, 6.243], [-3.446, 4.612, 6.243], [-5.059, 9.92, 6.243], [-0.754, 2.616, 7.475], [-2.367, 7.924, 7.475], [-3.98, 13.232, 7.475], [0.576, 1.629, 7.636], [-1.037, 6.937, 7.636], [-2.65, 12.245, 7.636], [2.226, 4.519, 7.909], [-3.321, 4.519, 7.909], [-4.934, 9.827, 7.909], [-5.257, 12.653, 8.271], [1.903, 7.345, 8.271], [-3.644, 7.345, 8.271], [-0.572, 4.005, 8.271], [-2.185, 9.313, 8.271], [-3.797, 14.621, 8.271], [-6.677, 11.118, 8.592], [0.483, 5.81, 8.592], [-1.13, 11.118, 8.592], [-5.554, 14.393, 9.673], [-2.336, 3.794, 9.664], [-3.957, 9.082, 9.663], [-8.469, 10.912, 10.044], [-1.274, 5.597, 10.037], [-2.909, 10.892, 10.094], [-6.976, 12.855, 10.019], [0.14, 7.586, 9.978], [-5.388, 7.548, 10.051], [1.436, 5.035, 10.318], [-4.036, 5.132, 10.304], [-5.699, 10.331, 10.259], [-4.071, 13.288, 10.735], [-0.811, 2.713, 10.714], [-2.506, 7.937, 10.714], [0.465, 1.727, 10.778], [-1.162, 7.036, 10.765], [-2.766, 12.325, 10.845], [1.577, 4.987, 11.944], [-3.944, 4.949, 11.934], [-5.618, 10.249, 11.882], [-5.915, 14.627, 11.994], [-2.659, 3.939, 11.904], [-4.331, 9.278, 11.98], [0.616, 1.684, 12.404], [-0.954, 6.993, 12.376], [-2.628, 12.306, 12.486], [0.252, 4.594, 12.849], [-1.369, 9.709, 12.576], [-7.003, 9.848, 12.633], [-5.499, 11.703, 12.589], [1.742, 6.45, 12.633], [-3.547, 6.26, 12.822], [-4.444, 13.502, 12.979], [-1.118, 2.962, 12.934], [-2.736, 8.279, 12.923], [0.143, 6.446, 13.682], [-0.283, 1.812, 15.568], [2.591, 2.987, 15.351], [-1.662, 7.722, 15.596], [-3.513, 5.877, 14.764], [1.102, 8.507, 15.274], [-4.284, 11.315, 15.541], [-4.456, 8.476, 15.486], [-2.146, 11.997, 14.25], [-7.105, 11.507, 13.677], [-3.404, 14.241, 15.599], [1.806, 5.736, 17.307], [1.163, 2.877, 17.557], [0.505, -0.012, 17.513], [-0.261, 9.103, 17.501], [-0.862, 6.105, 17.524], [-1.526, 3.272, 17.585], [-2.285, 12.415, 17.403], [-2.923, 9.602, 17.483], [-3.556, 6.718, 17.511], [-4.945, 12.958, 17.61], [-5.643, 10.021, 17.519], [0.107, 4.509, 19.53], [-0.527, 1.614, 19.53], [2.775, 4.026, 19.53], [-1.928, 7.887, 19.53], [-2.562, 4.991, 19.53], [0.74, 7.404, 19.53], [-3.963, 11.264, 19.53], [-4.597, 8.369, 19.53], [-1.295, 10.782, 19.53], [-6.632, 11.747, 19.53], [-3.33, 14.16, 19.53], [1.757, 5.715, 21.525], [1.124, 2.82, 21.525], [0.491, -0.075, 21.525], [-0.278, 9.093, 21.525], [-0.911, 6.198, 21.525], [-1.544, 3.302, 21.525], [-2.313, 12.471, 21.525], [-2.946, 9.576, 21.525], [-3.579, 6.68, 21.525], [-4.981, 12.953, 21.525], [-5.614, 10.058, 21.525]]}, "notes_on_the_results": {"warnings": ["The first layer's atoms have moved sideways against one another by 0.9 Å in rms, so that layer has turned or rearranged under the rest of the film, and the results are for that structure. In PET-MAD this placing takes 1.35 J/m² to part, against a median of 1.21 for all 16.", "The first layer has been pulled out of shape. For 2 of its 11 Al, the nearest atom of the film's other layers is 3.99 to 4.11 Å away, against 2.80 Å as it was laid. Parting the film just behind that layer wasn't calculated.", "In every placing that PET-MAD tried, some atom left its layer, so this interface is not abrupt.", "By PET-MAD's energies of known phases, these two would react, by 0.39 eV an atom. This is their contact before any new phase has grown."]}, "run_times": ["search of a film's placings with PET-MAD (116 atoms): 157 s on 16 vCPUs (AMD EPYC).", "r²SCAN+rVV10 relaxation of a slab, 6 runs (44 to 116 atoms): 41 to 529 s each on 16 vCPUs (Intel Xeon).", "r²SCAN+rVV10 levels of a slab (116 atoms): 58 s on 16 vCPUs (Intel Xeon)."]}